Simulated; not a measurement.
{"formula": "LaAuZn2Ge", "space_group": "I4mm", "property": "optical response and colour of a metal", "method": {"name": "r²SCAN", "program": "dft", "known_error": "In our tests on 21 metals, its reflectance near 633 nm missed the measured one by 4 percentage points in the median, but by 19 to 28 in copper, TiN and AuAl₂, and in an earlier test by 38 in VN."}, "notes": ["The spectrum is that of independent particles, without local fields or spin–orbit coupling. The free electrons' damping isn't calculated, but taken as 0.1 eV. The transitions between bands are smeared by 0.1 eV, and their lifetimes, which would smooth peaks and dips, are left out.", "A reflectance is a flat surface's at normal incidence, and the colour is that of its mirror reflection in daylight. They and ε are means over polarisations. The film is free-standing and has that mean ε, and the sunlight is AM1.5G. The sphere is far smaller than the wavelength, and a value for a range is a mean over photon energy.", "r²SCAN puts the filled d bands of Au too high, so any transitions from them begin too low, in a true metal by some tenths of an eV. r²SCAN misplaces the f levels of La, so the transitions from or to them are unreliable.", "The lowest plasmon is taken as the first energy at which ε₁ rises through zero with an ε₂ under 2, or under 5 if that zero is sharp. The strongest peak of energy loss can lie far higher. Over 8 eV ε₁ often grazes zero, so the plasmon can be many eV wide, and another zero could have counted. Its energy hasn't been tested against measurement."], "structure": {"cell": {"a": 4.264, "c": 11.091}, "sites": [["La", "2a", 0, 0, 0], ["Au", "2a", 0, 0, 0.3712], ["Zn", "4b", 0, 0.5, 0.2389], ["Ge", "2a", 0, 0, 0.6027]], "relaxed_in": "r²SCAN", "starting_structure": "a guess, made by putting other elements into another crystal's structure, and relaxing or resizing it with learned potentials"}, "values": {"unscreened_plasma_energy_of_free_electrons_eV": 4.72, "least_unscreened_plasma_energy_over_polarisations_eV": 4.51, "polarisation_of_plasmon_and_onset": "none, as they are those of the mean ε", "lowest_plasmon_eV": 12.62, "interband_onset_eV": null, "reflectance_percent": {"450 nm": 52, "550 nm": 55, "633 nm": 56, "650 nm": 56}, "permittivity_at_633_nm": {"ε1": 0.56, "ε2": 24}, "interband_ε2": {"0.5 eV": 25, "0.75 eV": 22, "1 eV": 15, "1.25 eV": 16, "1.5 eV": 25, "2 eV": 23, "3 eV": 15, "5 eV": 8.0}, "colour_CIELAB": {"L*": 79, "a*": 0, "b*": 2, "C*": 3}, "sunlight_absorbed_by_an_opaque_piece_percent": 44, "daylight_through_a_10_nm_film_percent": 21, "width_of_hyperbolic_range_eV": 0.0, "absorption_of_a_small_sphere_in_water_um2_per_um3": {"400 to 700 nm": 14, "700 to 1350 nm": 5.7}, "mean_interband_ε2_from_800_to_2500_nm": 20}, "ground_state": {"method": "r²SCAN", "program": "dft", "energy_above_hull_meV_per_atom": 0, "magnetic_order": "none"}, "notes_on_the_results": {"notes": ["The free electrons' plasma energy is 4.72 eV (4.8 across c and 4.5 along c). The mean ε₁ first rises through zero at 1.07 eV, but with an ε₂ of 16 that is too damped to count as a plasmon. The lowest zero that is sharp, or has little loss, is the plasmon at 12.62 eV.", "Up to 8 eV, the mean ε₂ of the transitions between bands has a local peak of 26 at 1.8 eV. It is already over 1 at 0.3 eV, the lowest energy that is looked at, so no onset is given. A clear window, in which it stays under 1 just above the plasmon, is looked for only where the plasmon lies under 5 eV.", "At 633 nm, by axis, ε is 2.8 + 22i across c and −3.8 + 27i along c. Depending on the polarisation, it reflects 53% across c and 61% along c, a contrast of 8 points.", "The absorption of a small sphere of it in water has no strong, clear peak between 0.5 and 5 eV, but rises to 67 μm² per μm³ by 5 eV. The sphere's plasmon needs ε₁ near −3.5 and a small ε₂.", "From 1.81 eV to 2.37 eV, ε₁ is negative for one polarisation and positive for another, and that is the widest of several such stretches. But to count as hyperbolic it has to be larger in size than ε₂ in both, and no such range is 0.05 eV wide. Within that stretch it comes nearest at 1.94 eV, where ε is 3.0 + 22i across c and −3.6 + 28i along c."]}, "run_times": {"this_property": ["r²SCAN single point with independent-particle optics (5 atoms, 576 k-points, 42 empty bands): 12 min on 4 vCPUs (AMD EPYC)."]}}